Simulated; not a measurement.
{"formula": "TiNi3", "space_group": "P6_3/mmc", "property": "the elastic constants, and the bulk, shear and Young's moduli", "method": {"name": "small strains, starting from the crystal as relaxed in OFR2", "program": "VASP 6.6.1", "run_in": "OFR2", "as_run": ["VASP strained the relaxed crystal, in OFR2."], "in_general": "The cell is strained slightly along each independent direction, its atoms are relaxed, and the elastic constants are read from the stresses, in the ground state's own method and magnetic order. The moduli are Hill's means for a dense polycrystal at 0 K. They say how a perfect crystal gives at first, and nothing of when it yields or breaks. Our DFT code, VASP or ABINIT gives the forces and stresses, and our own scripts fit the constants to them. Outside our DFT code they also relax the atoms, and they correct VASP's stress for its cutoff."}, "notes": ["VASP strained the relaxed crystal, in OFR2."], "structure": {"cell": {"a": 5.041, "c": 8.211}, "sites": [["Ti", "2a", 0, 0, 0], ["Ti", "2c", "1/3", "2/3", 0.25], ["Ni", "6g", 0.5, 0, 0], ["Ni", "6h", 0.8278, 0.6556, 0.25]], "relaxed_in": "OFR2", "starting_structure": "a measured one from the Crystallography Open Database"}, "values": {"bulk_modulus_in_GPa": 217, "shear_modulus_in_GPa": 109, "Young's_modulus_in_GPa": 281}, "notes_on_the_results": {"notes": ["Elastic constants in GPa (atoms relaxed under strains of about 2%, x along a and y in the plane of a and b): C₁₁ = 376, C₁₂ = 151, C₁₃ = 124, C₃₃ = 403, C₄₄ = 94.4.", "A polycrystal, by Hill's mean: bulk modulus 217 GPa, shear modulus 109 GPa, Young's modulus 281 GPa, Poisson's ratio 0.28."]}, "run_times": {"this_calculation": ["The learned potential PET-OMat, finite-difference Hessian to precondition DFT's relaxation, 4 runs (16 atoms): 11 to 12 s each on 4 vCPUs (AMD EPYC), summing to 46 s.", "VASP, OFR2 relaxation in a fixed cell for the elastic constants, 4 runs (16 atoms, 1,008 k-points): from 8.9 min (2 steps) to 2.2 h (5 steps) on 32 vCPUs, summing to 4.2 h.", "Together these used 135 vCPU-hours."]}}